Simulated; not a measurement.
{"formula": "La3IrPt", "space_group": "C2/m", "property": "electric field gradients and quadrupole couplings", "method": {"name": "r²SCAN", "program": "dft", "known_error": "These runs use's own PAW data, which differ from the ground state's."}, "notes": ["The gradients are for atoms at rest. Vzz is the tensor's principal value of largest size. A coupling is the size of eQVzz/h, for the isotope's tabulated quadrupole moment Q (Stone, IAEA, INDC(NDS)-0833, 2021). A site's number counts its element's sites in the structure's order.", "Spin–orbit coupling is left out, which can move the gradients at and beside Ir and Pt. In our tests it moved some heavy elements' by next to nothing, and Bi's in Bi₂Se₃ by over half.", "At La1, La2, La3 and Pt, a coarser mesh of k-points may change the gradient by up to a quarter, or by 0.04 × 10²¹ V/m² where it is small.", "We haven't compared a gradient at Pt with measurement, so the known error doesn't cover it."], "caution": "Some of these results are doubtful; see the notes after them.", "structure": {"cell": {"a": 15.131, "b": 4.34, "c": 9.866, "beta": 106.38}, "sites": [["La", "4i", 0.0307, 0, 0.3034], ["La", "4i", 0.3059, 0, 0.3656], ["La", "4i", 0.3552, 0, 0.9978], ["Ir", "4i", 0.1632, 0, 0.8146], ["Pt", "4i", 0.3383, 0, 0.6846]], "relaxed_in": "r²SCAN", "starting_structure": "a calculated one from the Alexandria database"}, "values": {"sites": {"La1": {"Vzz_1e21_V_per_m2": 8.39, "asymmetry": 0.03, "isotope": "139La", "quadrupole_coupling_size_MHz": 41.8, "highest_NQR_line_MHz": 8.96}, "La2": {"Vzz_1e21_V_per_m2": 5.43, "asymmetry": 0.48, "isotope": "139La", "quadrupole_coupling_size_MHz": 27.1, "highest_NQR_line_MHz": 5.66}, "La3": {"Vzz_1e21_V_per_m2": 6.49, "asymmetry": 0.38, "isotope": "139La", "quadrupole_coupling_size_MHz": 32.3, "highest_NQR_line_MHz": 6.83}, "Ir": {"Vzz_1e21_V_per_m2": -10.0, "asymmetry": 0.81, "Vzz_axis": "at 59° to its shortest bond (to La)", "isotope": "191Ir", "quadrupole_coupling_size_MHz": 198, "highest_NQR_line_MHz": 109}, "Pt": {"Vzz_1e21_V_per_m2": 12.4, "asymmetry": 0.72}}}, "ground_state": {"method": "r²SCAN", "program": "dft", "energy_above_hull_meV_per_atom": 28, "magnetic_order": "none"}, "notes_on_the_results": {"notes": ["By Löwdin's projections in the DFT code, Ir's d orbitals hold 8.13 electrons, and dxy + dx²−y² − (dxz + dyz)/2 − dz² is 0.00, with z along the axis of Vzz. These counts move charge from anions to cations, so they compare only between sites with like neighbours, and to about 0.03 electron. A positive imbalance makes Vzz more positive, but uneven p orbitals, which aren't counted, often outweigh it.", "The gradient at Pt is what is left of large parts that cancel.", "The gradient at Ir is less sure than the known error says.", "Where the asymmetry is near 1, Vzz's sign and axis say little."]}, "run_times": {"this_property": ["r²SCAN single point with electric field gradients (10 atoms, 1,536 k-points): 2.4 min on 16 vCPUs (Intel Xeon).", "r²SCAN single point with electric field gradients on a coarser k-mesh as a check (10 atoms, 750 k-points): 2.8 min on 4 vCPUs (Intel Xeon).", "r²SCAN single point (10 atoms, 288 k-points): 18 s on 16 vCPUs (AMD EPYC).", "Together these used 55 vCPU-minutes."]}}